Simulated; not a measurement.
{"formula": "RaCe2VO5", "space_group": "Immm", "property": "magnetic ordering temperature, exchange couplings and magnons", "method": {"name": "r²SCAN linear response, with a classical Monte Carlo", "program": "The DFT code and UppASD 6.0.2", "known_error": "On insulators it came within a fifth of the measured ordering temperature for 10 of 16 in our first test, but within a quarter for only 3 of 11 in a second, where it gave 0.5 to 5 times the measured one."}, "notes": ["The spins are turned slightly, with all the electrons free to relax, and the energy is mapped on E = −Σ J e·e over pairs of unit vectors, so a positive J favours parallel spins.", "The response is on a k-mesh of 384 points, with 192 empty bands and a smearing of 0.1 eV.", "The response leaves out the U with which the crystal was relaxed.", "The Curie–Weiss temperature is much rougher than an ordering temperature, and can have the wrong sign where couplings compete.", "With the same couplings, quantum spins S would have mean-field and Curie–Weiss temperatures (S + 1)/S times as large as these classical ones.", "The remaining notes are on the crystal's structure and ground state.", "Nearly all the compounds of Ra from which the hull is built are copies of like elements' compounds, so a missing competing phase is likelier than usual.", "In our tests on oxides, the gap in r²SCAN with a U missed measured ones by 0.5 eV on average, and was about as often too wide as too narrow.", "r²SCAN+U can choose the wrong magnetic order, or give one to a crystal that really has none."], "caution": "Some of these results are doubtful; see the notes after them.", "structure": {"cell": {"a": 3.994, "b": 6.021, "c": 11.66}, "sites": [["Ra", "2a", 0, 0, 0], ["Ce", "4j", 0.5, 0, 0.2955], ["V", "2c", 0.5, 0.5, 0], ["O", "2d", 0.5, 0, 0.5], ["O", "8l", 0, 0.2353, 0.356]], "relaxed_in": "r²SCAN+U (U = 1 eV on Ce and 1 eV on V)", "starting_structure": "a guess, made by putting other elements into another crystal's structure, with its cell estimated from like compounds, by learned potentials and a fit to DFT's volumes"}, "values": {"neel_temperature_K": null}, "ground_state": {"method": "r²SCAN+U", "program": "dft", "energy_above_hull_meV_per_atom": 9, "magnetic_order": "antiferromagnetic"}, "notes_on_the_results": {"notes": ["Because of the f moments of Ce, none of the figures below is given as a value.", "In this calculation it has a gap of only 0.05 eV. That is judged on a k-mesh, between whose points so narrow a gap may close. Its spins are V 2.18 μB, with what they induce around them. The moment on Ce (0.88 μB) counts as induced, and not as a spin. Spin–orbit coupling is left out, and the functional describes the f moments of Ce badly, so what follows may be far from the truth.", "The chief couplings in meV, each with the first atom's number of such neighbours and how their spins lie: V–V −47.8 (2 at 3.99 Å, opposed), −2.1 (4 at 6.86 Å, opposed), −0.7 (4 at 6.86 Å, parallel), −0.41 (4 at 7.23 Å, opposed).", "All of one atom's couplings add up to: V +105 meV. In such a sum each counts as positive where it favours this order. The model fades them out between 7 and 14 Å, and each sum is of the faded ones, though the chief couplings are given whole. Pairs that the crystal's symmetry relates have different couplings in this order, which no Heisenberg model on a rigid lattice would give. The couplings are therefore averaged for all but the magnons, and then add up to: V +98.3 meV. In the model, parallel spins lie 103 meV per spin above this order, with the structure held.", "This order isn't quite stable in the model, but cooling it in UppASD finds nothing that is lower by a thousandth of its energy.", "In a classical Monte Carlo (UppASD) it orders at 24 K, against 380 K in mean field. In one direction the order has next to no stiffness, so the Monte Carlo's figure depends much on the shape of the sample that was simulated, and isn't given as a value. The Curie–Weiss temperature is −417 K for these classical spins.", "Magnons, by UppASD's linear spin-wave theory without anisotropy: their band is 101 meV wide, and long waves travel at 60 km/s in the fastest direction and 14 in the slowest. The highest magnons lie above this calculation's gap of about 0.05 eV, though the theory assumes that they lie far below the electrons' own excitations. So their bandwidth may be far too high.", "The remaining notes are on the crystal's structure and ground state.", "The lowest calculated mixture of competing phases rests on the fitted energy of V, with which that metal's compounds are usually off by 0.1 eV for each of its atoms, and seldom by over 0.3. Alloys and other metal-rich compounds of V are left out in r²SCAN+U, and one of them might lower the mixture."]}, "run_times": {"this_property": ["r²SCAN single point (18 atoms, 60 k-points, spin-polarised, light settings): 14 s on 16 vCPUs (AMD EPYC).", "r²SCAN single point with exchange couplings (18 atoms, 384 k-points, spin-polarised): 45 min on 32 vCPUs (AMD EPYC).", "UppASD, classical Heisenberg Monte Carlo temperature scan with the model's ground state and spin waves (2 spins and 84 couplings per cell, supercells of some thousands of spins): 34 s on 16 vCPUs (Intel Xeon).", "Together these used 24 vCPU-hours."]}}